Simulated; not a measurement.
{"formula": "Rb2VCl5F", "space_group": "I4mm", "property": "effective masses", "method": {"name": "r²SCAN+U+rVV10 without spin–orbit coupling or phonons, as the bare bands' conductivity masses, averaged over each edge's carriers at 300 K", "program": "The DFT code and BoltzTraP2 26.3.1"}, "notes": ["A carrier's mass is the harmonic mean over directions.", "The distance to the next band is the least at one k-point, among the states within 0.1 eV of the edge.", "The masses are averaged over magnetic domains.", "The moments are held in their order, which a real crystal may have lost at 300 K. Another order, even of nearly the same energy, can halve or double a heavy mass.", "These masses can depend strongly on the U, and with the same U two codes differed by a quarter in one of our tests. Real carriers in such a crystal may hop as small polarons, which are left out.", "The remaining notes are on the crystal's structure and ground state.", "In our tests on five chlorides and bromides, the gap in r²SCAN with a U was up to 1.5 eV too narrow. We have tested no fluoride, whose gap may be several eV too narrow.", "r²SCAN+U+rVV10 can choose the wrong magnetic order, or give one to a crystal that really has none.", "A U can give moments to a compound with one d electron that really has none, as it does the metal SrVO₃, and VO₂, whose ions really pair."], "caution": "Some of these results are doubtful; see the notes after them.", "values": {"electron_mass_mₑ": 6.2, "electron_masses_by_direction_mₑ": {"in the ab plane": 7.8, "along c": 4.4}, "electron_density_of_states_mass_mₑ": 6.0, "effective_density_of_conduction_states_at_300_K_per_cm3": 3.7e+20, "distance_to_the_next_conduction_band_of_its_spin_eV": 0.01, "hole_mass_mₑ": 13, "hole_masses_by_direction_mₑ": {"in the ab plane": 9.6, "along c": 32}, "hole_density_of_states_mass_mₑ": 8.6, "effective_density_of_valence_states_at_300_K_per_cm3": 6.3e+20, "distance_to_the_next_valence_band_of_its_spin_eV": 0.14}, "structure": {"cell": {"a": 7.061, "c": 9.207}, "sites": [["Rb", "4b", 0, 0.5, 0], ["V", "2a", 0, 0, 0.2513], ["Cl", "2a", 0, 0, 0.0041], ["Cl", "8c", 0.2351, 0.2351, 0.2502], ["F", "2a", 0, 0, 0.4436]], "relaxed_in": "r²SCAN+U+rVV10 (U = 1 eV on V)", "starting_structure": "a calculated one from the Alexandria database"}, "ground_state": {"method": "r²SCAN+U+rVV10", "program": "dft", "energy_above_hull_meV_per_atom": 4, "magnetic_order": "antiferromagnetic"}, "notes_on_the_results": {"notes": ["The gap of these bands, 1.41 eV, is well under HSE06's, 2.73, but HSE06 can overstate the gaps of such compounds, so either may be the nearer.", "The magnetic cell is twice as large as the crystal's primitive cell. That folds the bands, so the next band can be the same one, brought from another wavevector."], "on_the_method": {"known_error": "We have no test on magnets or on bands as narrow as its electrons' and holes', whose masses depend strongly on the functional and the U, and whose real carriers often hop as small polarons."}}, "run_times": {"this_property": ["r²SCAN+U+rVV10 single point with band energies, 5 runs (18 atoms, 96 k-points, spin-polarised): from 22 s (bands at 1 k-point) to 2.8 min (bands at 320 k-points) on 16 vCPUs, summing to 7.8 min.", "BoltzTraP2, band interpolation and Boltzmann transport (18 atoms, 14 bands, 150 irreducible k-points): 6 s on 4 vCPUs (AMD EPYC).", "Together these used 2.1 vCPU-hours."]}}